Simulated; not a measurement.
{"formula": "MgSeO4", "space_group": "Cmcm", "property": "point defect", "of": {"defect": "N on O's site", "site": ["O", "8g", 0.2472, 0.4717, 0.25]}, "method": {"name": "HSE06 supercell at one k-point, with the atoms held where r²SCAN left them after a search in PBEsol, and corrected for its size", "program": "VASP 6.6.1, with our DFT code for the band gap and the permittivities, and pydefect 0.10.1 for the correction", "known_error": "Only two deep acceptors' levels were checked, which were 0.06 and 0.13 eV deeper than measured."}, "notes": ["Charges from +1 to −1 were calculated, in a supercell of 96 atoms whose images lie 10.9 Å apart. There, at one mean-value k-point, away from Γ, VASP relaxed nine defect structures with PBEsol, and then, with r²SCAN, the best at each charge that the defect held. A relaxation stops, often at its first step in the second functional, once it is predicted to gain under 4 meV more in the first or 8 meV in the second, and that gain is counted. One that runs out of steps may have up to 50 meV left. The size correction (after Kumagai and Oba) uses a static permittivity of 5.5 to 9.4 by axis. Of two sites it is on the one that is lowest at a charge of −1, by 0.36 eV in PBEsol. Its other charges were started only there, and on another site its levels may differ.", "Only the nearest neighbours are listed, so longer bonds may be left out.", "The remaining notes are on the crystal's structure and ground state.", "The gap in r²SCAN is typically 20 to 30% too narrow, by our tests."], "caution": "Some of these results are doubtful; see the notes after them.", "values": {"host_band_gap_eV": 5.34, "stable_charges": [0, -1], "further_charges_may_be_stable": true, "transition_levels": [{"charges": "0/-1", "above_valence_band_eV": 2.93, "below_conduction_band_eV": 2.42}]}, "structure": {"cell": {"a": 5.441, "b": 8.197, "c": 6.504}, "sites": [["Mg", "4a", 0, 0, 0], ["Se", "4c", 0, 0.3517, 0.25], ["O", "8f", 0, 0.2444, 0.0406], ["O", "8g", 0.2472, 0.4717, 0.25]], "relaxed_in": "r²SCAN", "starting_structure": "a calculated one from the Materials Project"}, "ground_state": {"method": "r²SCAN", "program": "our DFT code", "energy_above_hull_meV_per_atom": 0, "magnetic_order": "none"}, "notes_on_the_results": {"notes": ["VASP then ran HSE06 on three of the defect's structures and on the perfect cell, with the atoms held. Those are the states that were stable in r²SCAN or might become so, and the hybrid hasn't tested any other charge. The valence-band top is the perfect cell's highest level, moved by r²SCAN's step from its k-point to the true top, and the gap of 5.3 eV is HSE06's by our DFT code.", "The study in r²SCAN has these doubts. At a charge of +1, but for the move of the valence-band top to HSE06's, holes are bound hardly more deeply than in the perfect crystal, if at all, and may lie on the host. So that charge isn't counted. Whether a charge more positive than 0 is stable isn't known, since that turns on an energy that this method can't give. The hybrid ran only on its structures, so a level beside a charge of +1 isn't settled here either.", "As the Fermi level rises through the gap, the defect's charge goes from 0 to −1. (0/−1) lies 2.93 eV above the valence-band top and 2.42 eV below the conduction-band bottom. No positive state was found to be stable in the gap.", "Counting from the valence-band top, the study from r²SCAN's energies, in the same gap, has (+1/0) at 0.01 eV; (0/−1) at 2.92 eV. Not all of that study's levels are settled.", "At a charge of −1, it has 1 Se at 1.64 Å and 2 Mg at 2.05 Å, where O had 1 Se at 1.67 Å and 2 Mg at 2.14 Å. At a charge of 0, with one unpaired electron and 85% of the atoms' spin on one N, it has 1 Se at 1.75 Å and 2 Mg at 2.17 Å, where O had 1 Se at 1.67 Å and 2 Mg at 2.14 Å.", "HSE06 often makes so wide a gap too narrow, by a few tenths of an eV or, in the widest, by over 2 eV, so levels may lie further from one edge or both than is given, and one just inside the true gap may be missed."]}, "run_times": {"this_property": ["Our DFT code, r²SCAN single point (12 atoms, 60 k-points): 7 s on 4 vCPUs (AMD EPYC).", "Our DFT code, HSE06 single point with band energies (12 atoms, 45 k-points, bands at 2 k-points): 25 s on 16 vCPUs (AMD EPYC).", "Our DFT code, r²SCAN single point with band energies (12 atoms, 180 k-points, bands at 4 k-points): 11 s on 4 vCPUs (AMD EPYC).", "Our DFT code, r²SCAN DFPT Γ-point phonons, permittivity and Born charges with their ground state (12 atoms, 60 k-points, further k-points of its own for the field's response): 22 s on 16 vCPUs (AMD EPYC).", "pydefect, finite-size charge corrections, 11 runs: 2 to 3 s each on 4 vCPUs (AMD EPYC), summing to 25 s.", "Its runs, timed or not, include those on the perfect crystal, and the semilocal search for the defect's structures."]}}